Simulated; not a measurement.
{"formula": "RbMgAsI6", "space_group": "P312", "property": "point defect", "of": {"defect": "O on I's site"}, "method": {"name": "r²SCAN+rVV10 supercell at one k-point, searched from several starting structures in PBEsol, corrected for its size, and set against HSE06's band edges", "program": "VASP 6.6.1, with our DFT code for the band edges and the permittivity, and pydefect 0.10.1 for the correction", "known_error": "Twenty-four acceptors' levels were 0.26 eV from measured ones on average, and mostly too deep; formation energies were 0.5 eV off for Schottky and Frenkel pairs, nearly all in halides, and a like calculation of neutral oxygen vacancies was 0.8 eV off."}, "notes": ["Charges from +1 to −1 were calculated, in a supercell of 54 atoms whose images lie 12.9 Å apart. There, at one mean-value k-point, away from Γ, VASP relaxed nine defect structures with PBEsol, and then, with r²SCAN+rVV10, the best at each charge that the defect held. A relaxation stops, often at its first step in the second functional, once it is predicted to gain under 4 meV more in the first or 8 meV in the second, and that gain is counted. One that runs out of steps may have up to 50 meV left. The size correction (after Kumagai and Oba) uses a static permittivity of 5.6 to 13.1 by axis.", "Only the nearest neighbours are listed, so longer bonds may be left out.", "The remaining notes are on the crystal's structure and ground state.", "The gap of a halide in r²SCAN+rVV10 is typically 25 to 35% too narrow, by our tests.", "With spin–orbit coupling a gap in r²SCAN+rVV10 is usually too narrow, so it needn't be nearer the real one than the gap without."], "caution": "Some of these results are doubtful; see the notes after them.", "structure": {"cell": {"a": 7.432, "c": 7.933}, "sites": [["Rb", "1a", 0, 0, 0], ["Mg", "1d", "1/3", "2/3", 0.5], ["As", "1f", "2/3", "1/3", 0.5], ["I", "6l", 0.3695, 0.003, 0.7104]], "relaxed_in": "r²SCAN+rVV10", "starting_structure": "a calculated one from the Alexandria database"}, "values": {"stable_charges": null, "transition_levels": null, "formation_energy_with_fermi_level_at_valence_band_top_eV": null, "formation_energy_with_fermi_level_in_mid_gap_eV": null}, "ground_state": {"method": "r²SCAN+rVV10", "program": "our DFT code", "energy_above_hull_meV_per_atom": 56, "magnetic_order": "none"}, "notes_on_the_results": {"notes": ["The band edges are HSE06's, by our DFT code, 3.2 eV apart. Aligned by the mean electrostatic potential, HSE06's valence-band top lies 0.28 eV below r²SCAN+rVV10's, and its conduction-band bottom 0.22 eV above r²SCAN+rVV10's, whose gap is 2.71 eV with the supercell's settings. These values leave out spin–orbit coupling, which narrows the ground state's gap by 0.27 eV. Unless it is said below, a deep level stays put while those edges move, so its depth changes by that edge's shift.", "The defect's levels aren't settled, since at a charge of +1 the whole cell rearranged. Started from the same rearrangement, the perfect supercell gains nothing that matters in PBEsol, so the rearrangement is the defect's own, and reaches too far for this cell.", "The study goes on without counting those runs of the defect, so none of the numbers below is settled. As the Fermi level rises through the gap, the defect's charge goes from 0 to −1. (0/−1) lies 1.31 eV above the valence-band top and 1.91 eV below the conduction-band bottom: its hole traps itself on a pair of I that were 4.10 Å apart. That comes from the closed shell's own orbital, counted from the band edge, which avoids the self-interaction that spreads such a carrier. This level moves with that edge, so HSE06's shift is no part of its depth. A missing state could only deepen the acceptor level.", "At a charge of −1, it has 1 As at 1.72 Å, 1 Mg at 1.99 Å and 1 Rb at 2.86 Å, where I had 1 As at 2.88 Å, 1 Mg at 2.90 Å and 1 Rb at 3.57 Å, and lies 0.8 Å off the site, and one Rb atom has moved 1.5 Å towards the defect's site. At a charge of 0 the defect has the trapped hole. It is shared by two I, which close from 4.10 to 3.34 Å and hold 53% and 40% of its orbital. Another bond of 2.85 Å, between one As and one I, lengthens by 0.31 Å.", "Formation energy, not settled: 0.76 eV with the Fermi level in mid-gap (1.06 eV at the valence-band top and −0.85 eV at the conduction-band bottom), with chemical potentials, counted from the elements at 0 K, of −2.91 eV for O and −0.26 eV for I, in equilibrium with elemental As, solid AsI₃ from the Materials Project, solid MgI₂ from the Materials Project and solid MgO from the Materials Project. By these energies the crystal can't form from I₂ at 1000 K and 1 bar (−1.06 eV for I), so, of the growths that its competing phases allow, the one that needs the least of that gas is taken, whether or not it is the best. Where the energy is below zero, the defect would form until it had moved the Fermi level. These energies put the crystal 56 meV per atom above its competing phases of other formulas, so it is taken as level with them, which narrows the chemical potentials' range or fixes them.", "At a charge of 0 the defect can capture an electron from the conduction-band bottom, which frees 1.91 eV. Its luminescence isn't settled, since its levels aren't, so these numbers are only for information. The atoms then move, by 11.5 amu^½ Å in mass-weighted distance, and give 1.02 eV to phonons, so the emission peaks at 0.89 eV. Of that relaxation, 0.21 eV is the correction for the cell's size, mostly for the ions' polarisation beyond it. The motion and its forces are only those within the cell. By the forces that set off that motion, the phonons' mean energy is 15 meV, and so the Huang–Rhys factor is 67. That makes the band 0.29 eV wide at half its height in the cold, and 0.55 eV at 300 K. The two states' parabolas cross 0.19 eV up, which is the classical barrier to capture without light. Any error in HSE06's gap passes into these energies.", "At a charge of +1 at least one starting structure didn't settle, or rearranged the whole cell, and is left out.", "These further numbers aren't settled. A state at a charge of +1 isn't counted, since the whole cell rearranged. If it is counted, then by r²SCAN+rVV10's own states, at +1, 0 and −1, without the trapped one, (+1/−1) lies 0.79 eV above the valence-band top."]}, "run_times": {"this_property": ["Our DFT code, r²SCAN single point, 2 runs (9 atoms): 11 s (3×3×3 k-mesh) and 23 s (5×5×5 k-mesh) on 4 vCPUs (Intel Xeon).", "Our DFT code, r²SCAN single point with band energies, 4 runs (9 atoms): from 13 s (4×4×4 k-mesh, bands at 4 k-points) to 30 s (3×3×3 k-mesh, bands at 36 k-points) on 4 vCPUs (Intel Xeon), summing to 1.7 min.", "Our DFT code, HSE06 single point with band energies (9 atoms, 3×3×3 k-mesh, bands at 4 k-points): 74 s on 16 vCPUs (Intel Xeon).", "Our DFT code, r²SCAN DFPT Γ-point phonons, permittivity and Born charges with their ground state (9 atoms, 4×4×4 k-mesh, further k-points of its own for the field's response): 75 s on 16 vCPUs (Intel Xeon).", "pydefect, finite-size charge corrections, 15 runs: 2 to 3 s each on 4 vCPUs (AMD EPYC), summing to 38 s.", "Its runs, timed or not, include those on the perfect crystal, and any on an element, but not those behind its hull of competing phases."]}}